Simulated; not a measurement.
{"formula": "La3ScO6", "space_group": "Cmc2_1", "property": "dielectric response", "method": {"name": "r²SCAN perturbation theory, at 0 K", "program": "dft", "known_error": "In our tests against measurements, in r²SCAN, electronic permittivities under 5, in transition metals' compounds, were typically 10% off (4 crystals), and static ones under 20 were 4% off (85, mostly measured at room temperature)."}, "notes": ["The indices and the reflectance, at normal incidence, hold well below the gap and above the vibrations, and the polarisability is by Clausius and Mossotti's relation. A single permittivity is a mean over directions, and the single index and the reflectance follow from the mean electronic permittivity. The principal indices are listed lowest first, and the birefringence is their spread.", "Tensors have x along a and y in the plane of a and b, and a Born tensor is that of the atom at its site's listed position, with a row for each direction of the field. An element's sites are numbered in the structure's order.", "The listed frequencies are harmonic, at Γ and transverse, with each degenerate set given once. Stability away from Γ wasn't calculated.", "The static permittivity is for a cell that keeps its shape, so it leaves out any part from a piezoelectric strain.", "The remaining notes are on the crystal's structure and ground state.", "The gap in r²SCAN is typically 20 to 30% too narrow, by our tests."], "values": {"static_permittivity": 17.8, "electronic_permittivity": 4.11, "ionic_permittivity": 13.7, "refractive_index": 2.03, "principal_refractive_indices": [2.017, 2.023, 2.038], "birefringence": 0.021, "reflectance_below_the_gap": 0.115, "electronic_polarisability_Å3_per_formula_unit": 19.8, "static_permittivity_tensor": [[19.0, 0, 0], [0, 17.3, 0], [0, 0, 17.1]], "electronic_permittivity_tensor": [[4.09, 0, 0], [0, 4.07, 0], [0, 0, 4.15]], "born_charges_e": [{"site": "La1", "mean": 3.99, "tensor": [[3.78, 0, 0], [0, 4.11, -0.11], [0, -0.13, 4.06]]}, {"site": "La2", "mean": 4.09, "tensor": [[4.25, 0.43, 0.27], [0.39, 3.99, -0.08], [0.19, -0.05, 4.02]]}, {"site": "Sc", "mean": 3.13, "tensor": [[2.83, 0, 0], [0, 3.0, -0.06], [0, 0.08, 3.58]]}, {"site": "O1", "mean": -2.62, "tensor": [[-2.27, 0, 0], [0, -2.46, -0.13], [0, -0.11, -3.13]]}, {"site": "O2", "mean": -2.43, "tensor": [[-2.29, 0, 0], [0, -2.76, -0.02], [0, 0, -2.23]]}, {"site": "O3", "mean": -2.45, "tensor": [[-2.5, 0.45, -0.07], [0.48, -2.56, -0.2], [0.02, -0.22, -2.28]]}, {"site": "O4", "mean": -2.68, "tensor": [[-2.77, -0.08, -0.17], [-0.07, -2.38, -0.2], [-0.15, -0.18, -2.89]]}], "infrared_active_frequencies_cm-1": [93, 96, 107, 109, 112, 121, 130, 156, 159, 160, 171, 174, 188, 191, 214, 215, 238, 244, 255, 263, 265, 275, 280, 295, 297, 298, 301, 303, 333, 339, 348, 371, 389, 465, 466, 474, 494, 508, 521, 531, 548, 555, 604, 639], "permittivity_that_each_adds": [0.14, 0.27, 0.22, 0.01, 0.02, 0.01, 0.0, 0.01, 2.0, 0.91, 0.09, 0.65, 0.33, 1.56, 0.41, 0.24, 0.15, 0.01, 0.8, 1.34, 0.15, 0.9, 0.24, 0.32, 0.0, 0.71, 0.41, 0.4, 0.07, 0.22, 0.0, 0.13, 0.03, 0.06, 0.01, 0.06, 0.01, 0.25, 0.23, 0.26, 0.0, 0.04, 0.01, 0.01], "other_optical_frequencies_cm-1": [66, 106, 121, 139, 166, 191, 239, 280, 296, 324, 339, 463, 581], "highest_polar_longitudinal_frequency_cm-1": 647}, "structure": {"cell": {"a": 9.439, "b": 11.848, "c": 5.83}, "sites": [["La", "4a", 0, 0.1046, 0], ["La", "8b", 0.1948, 0.393, 0.0387], ["Sc", "4a", 0, 0.3117, 0.5695], ["O", "4a", 0, 0.284, 0.2276], ["O", "4a", 0, 0.4599, 0.7304], ["O", "8b", 0.1539, 0.239, 0.7431], ["O", "8b", 0.1598, 0.0124, 0.2714]], "relaxed_in": "r²SCAN", "starting_structure": "a calculated one from the Alexandria database"}, "ground_state": {"method": "r²SCAN", "program": "dft", "energy_above_hull_meV_per_atom": 62, "magnetic_order": "none"}, "notes_on_the_results": {"notes": ["Of the 13.7 that the ions add to the mean permittivity, 2.00 comes from the vibration at 159 cm⁻¹ (kinetic energy 40% La, 38% O and 22% Sc), 1.56 from that at 191 cm⁻¹ (41% La, 32% Sc and 28% O) and 1.34 from that at 263 cm⁻¹ (81% O and 11% Sc). The lowest vibration that adds 0.1 or more is at 93 cm⁻¹ (95% La), and adds 0.14. The polar vibrations' mean frequency, weighted by what each adds and taken over inverse squares, is 197 cm⁻¹.", "The lowest optical vibration's kinetic energy is 85% La, and the highest one's 91% O.", "The remaining notes are on the crystal's structure and ground state.", "Another structure of this formula, one from the Materials Project in space group R-3, lies 18 meV per atom below the crystal."]}, "run_times": {"this_property": ["r²SCAN DFPT Γ-point phonons, permittivity and Born charges with their ground state (20 atoms, 32 k-points, further k-points of its own for the field's response): 51 s on 16 vCPUs (AMD EPYC)."]}}